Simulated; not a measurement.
{"series": "Splitting the dimer of VZ4, in the gas", "what_changes": "the ligand Z", "about": "These values are gathered from the members' own records, and the series may have further members that aren't given here. A pair of members is compared in the methods that have both. The methods disagree on it if two put it in opposite orders, each by more than any stated margin, and it's otherwise too close to tell if one is within that margin. Signs are counted likewise. A percentage is null where the mean size is within the margin. Agreement between methods doesn't show that they're right.", "quantities": [{"quantity": "the reaction's enthalpy at 298 K, in kJ/mol", "methods_and_checks": ["Single points, in Gaussian bases, on PBE0-D3(BJ) structures, with shared vibrational and spin–orbit terms. CCSD(T) is in a triple-zeta basis, with MP2's correction to quadruple zeta. A member may never have been made. The check that follows covers only the members that are marked as within it. On 20 measured enthalpies of splitting dimers (halides of Li, Na, K, Al, Ga, In, Sn and Fe, and Al2Me6), ωB97M-V is off by a mean of 5 kJ/mol (3.1%), and passes the marks that were set beforehand."], "members": [{"member": "VH4 (Z = H)", "note": "The dimer is bridged by 3 H. ωB97M-V's reaction energy is 59 kJ/mol below CCSD(T)'s 311 (both electronic), so the main value is unsure. CCSD(T) is unsure for [VH4]2, whose T1 diagnostic is 0.051. CCSD(T) is unsure for VH4, whose T1 diagnostic is 0.046. Its own record has more doubts.", "ωB97M-V": 232.6, "PBE0-D3(BJ)": 261.1, "r²SCAN-D4": 268.5, "ωB97M(2)": 300.7, "CCSD(T)": 291.2}, {"member": "VMe4 (Z = Me)", "note": "The lowest dimer found is a loose pair, with no bonded bridge. In ωB97M-V, [VMe4]2 is a mixture of spins (⟨S²⟩ is 1.03, against 0.00 for a pure singlet), and its energy isn't corrected for that. In ωB97M-V the triplet of [VMe4]2 is only 0 kJ/mol higher, which is too little to be sure of its spin.", "ωB97M-V": 7.2, "PBE0-D3(BJ)": 10.1, "r²SCAN-D4": 5.1, "ωB97M(2)": 6.8}, {"member": "VEt4 (Z = Et)", "note": "The lowest dimer found is a loose pair, with no bonded bridge. In ωB97M-V, [VEt4]2 is a mixture of spins (⟨S²⟩ is 1.04, against 0.00 for a pure singlet), and its energy isn't corrected for that. In ωB97M-V the triplet of [VEt4]2 is only 0 kJ/mol higher, which is too little to be sure of its spin. Its own record has more doubts.", "ωB97M-V": 15.2, "PBE0-D3(BJ)": 16.6, "r²SCAN-D4": 10.2, "ωB97M(2)": 14.0}, {"member": "V(nPr)4 (Z = nPr, propyl)", "note": "The lowest dimer found is a loose pair, with no bonded bridge. In ωB97M-V, [V(nPr)4]2 is a mixture of spins (⟨S²⟩ is 1.04, against 0.00 for a pure singlet), and its energy isn't corrected for that. In ωB97M-V the triplet of [V(nPr)4]2 is only 0 kJ/mol higher, which is too little to be sure of its spin.", "ωB97M-V": 26.4, "PBE0-D3(BJ)": 26.6, "r²SCAN-D4": 18.3, "ωB97M(2)": 23.3}, {"member": "V(iPr)4 (Z = iPr, isopropyl)", "note": "The lowest dimer found is a loose pair, with no bonded bridge. In ωB97M-V, [V(iPr)4]2 is a mixture of spins (⟨S²⟩ is 1.05, against 0.00 for a pure singlet), and its energy isn't corrected for that. In ωB97M-V the triplet of [V(iPr)4]2 is only 0 kJ/mol higher, which is too little to be sure of its spin.", "ωB97M-V": 18.0, "PBE0-D3(BJ)": 17.3, "r²SCAN-D4": 14.8, "ωB97M(2)": 15.4}, {"member": "V(CF3)4 (Z = CF3, trifluoromethyl)", "note": "The dimer is bridged by 2 CF3. In ωB97M-V the broken-symmetry singlet (a mixture of spins, with ⟨S²⟩ = 1.06 in ωB97M-V) of [V(CF3)4]2 is only 0 kJ/mol higher, which is too little to be sure of its spin.", "ωB97M-V": 25.0, "PBE0-D3(BJ)": -12.8, "r²SCAN-D4": 12.5, "ωB97M(2)": 38.9}, {"member": "V(vinyl)4 (Z = vinyl, vinyl)", "note": "The dimer is bridged by 2 vinyl. In ωB97M-V the broken-symmetry singlet (a mixture of spins, with ⟨S²⟩ = 1.03 in ωB97M-V) of [V(vinyl)4]2 is only 1 kJ/mol higher, which is too little to be sure of its spin. Its own record has more doubts.", "ωB97M-V": 18.0, "PBE0-D3(BJ)": 38.9, "r²SCAN-D4": 58.4, "ωB97M(2)": 78.6}, {"member": "VPh4 (Z = Ph)", "note": "The lowest dimer found is a loose pair, with no bonded bridge. In ωB97M-V the broken-symmetry singlet (a mixture of spins, with ⟨S²⟩ = 1.03 in ωB97M-V) of [VPh4]2 is only 0 kJ/mol higher, which is too little to be sure of its spin.", "ωB97M-V": 64.3, "PBE0-D3(BJ)": 61.7, "r²SCAN-D4": 58.1, "ωB97M(2)": 65.1}, {"member": "VF4 (Z = F)", "note": "The dimer is bridged by 2 F. In ωB97M-V the broken-symmetry singlet (a mixture of spins, with ⟨S²⟩ = 1.01 in ωB97M-V) of [VF4]2 is only 0 kJ/mol higher, which is too little to be sure of its spin.", "ωB97M-V": 45.7, "PBE0-D3(BJ)": 35.5, "r²SCAN-D4": 52.1, "ωB97M(2)": 49.9, "CCSD(T)": 56.0}, {"member": "VCl4 (Z = Cl)", "note": "The lowest dimer found is a loose pair, with no bonded bridge. In ωB97M-V, [VCl4]2 is a mixture of spins (⟨S²⟩ is 1.02, against 0.00 for a pure singlet), and its energy isn't corrected for that. In ωB97M-V the triplet of [VCl4]2 is only 0 kJ/mol higher, which is too little to be sure of its spin.", "ωB97M-V": 11.4, "PBE0-D3(BJ)": 12.7, "r²SCAN-D4": 8.4, "ωB97M(2)": 11.5}, {"member": "VBr4 (Z = Br)", "note": "The lowest dimer found is a loose pair, with no bonded bridge. In ωB97M-V the broken-symmetry singlet (a mixture of spins, with ⟨S²⟩ = 1.04 in ωB97M-V) of [VBr4]2 is only 0 kJ/mol higher, which is too little to be sure of its spin.", "ωB97M-V": 13.3, "PBE0-D3(BJ)": 17.0, "r²SCAN-D4": 9.6, "ωB97M(2)": 14.4}, {"member": "VI4 (Z = I)", "note": "The lowest dimer found is a loose pair, with no bonded bridge. In ωB97M-V the broken-symmetry singlet (a mixture of spins, with ⟨S²⟩ = 1.10 in ωB97M-V) of [VI4]2 is only 0 kJ/mol higher, which is too little to be sure of its spin.", "ωB97M-V": 21.3, "PBE0-D3(BJ)": 26.7, "r²SCAN-D4": 15.0, "ωB97M(2)": 24.7}, {"member": "V(NCO)4 (Z = NCO, isocyanato)", "note": "The dimer is bridged by 2 NCO. In ωB97M-V the broken-symmetry singlet (a mixture of spins, with ⟨S²⟩ = 1.02 in ωB97M-V) of [V(NCO)4]2 is only 0 kJ/mol higher, which is too little to be sure of its spin.", "ωB97M-V": 66.1, "PBE0-D3(BJ)": 58.5, "r²SCAN-D4": 57.5, "ωB97M(2)": 84.7}, {"member": "V(NH2)4 (Z = NH2, amido)", "note": "The dimer is bridged by 2 NH2. In ωB97M-V, [V(NH2)4]2 is a mixture of spins (⟨S²⟩ is 1.03, against 0.00 for a pure singlet), and its energy isn't corrected for that. In ωB97M-V the triplet of [V(NH2)4]2 is only 0 kJ/mol higher, which is too little to be sure of its spin.", "ωB97M-V": 73.7, "PBE0-D3(BJ)": 73.6, "r²SCAN-D4": 75.8, "ωB97M(2)": 92.8}, {"member": "V(NHMe)4 (Z = NHMe, methylamido)", "note": "The dimer is bridged by 2 NHMe. In ωB97M-V, [V(NHMe)4]2 is a mixture of spins (⟨S²⟩ is 1.04, against 0.00 for a pure singlet), and its energy isn't corrected for that. In ωB97M-V the triplet of [V(NHMe)4]2 is only 0 kJ/mol higher, which is too little to be sure of its spin.", "ωB97M-V": 74.7, "PBE0-D3(BJ)": 68.1, "r²SCAN-D4": 69.6, "ωB97M(2)": 93.7}, {"member": "V(NMe2)4 (Z = NMe2, dimethylamido)", "note": "The lowest dimer found is a loose pair, with no bonded bridge. In ωB97M-V the broken-symmetry singlet (a mixture of spins, with ⟨S²⟩ = 1.03 in ωB97M-V) of [V(NMe2)4]2 is only 0 kJ/mol higher, which is too little to be sure of its spin.", "ωB97M-V": 20.2, "PBE0-D3(BJ)": 19.5, "r²SCAN-D4": 16.1, "ωB97M(2)": 19.1}, {"member": "V(NEtMe)4 (Z = NEtMe, ethylmethylamido)", "note": "The lowest dimer found is a loose pair, with no bonded bridge. In ωB97M-V, [V(NEtMe)4]2 is a mixture of spins (⟨S²⟩ is 1.03, against 0.00 for a pure singlet), and its energy isn't corrected for that. In ωB97M-V the triplet of [V(NEtMe)4]2 is only 0 kJ/mol higher, which is too little to be sure of its spin.", "ωB97M-V": 23.1, "PBE0-D3(BJ)": 18.9, "r²SCAN-D4": 17.0, "ωB97M(2)": 20.2}, {"member": "V(OH)4 (Z = OH, hydroxo)", "note": "The dimer is bridged by 2 OH. In ωB97M-V the broken-symmetry singlet (a mixture of spins, with ⟨S²⟩ = 1.01 in ωB97M-V) of [V(OH)4]2 is only 0 kJ/mol higher, which is too little to be sure of its spin.", "ωB97M-V": 91.3, "PBE0-D3(BJ)": 85.8, "r²SCAN-D4": 96.4, "ωB97M(2)": 100.6, "CCSD(T)": 110.8}, {"member": "V(OMe)4 (Z = OMe, methoxo)", "note": "The dimer is bridged by 2 OMe. In ωB97M-V the broken-symmetry singlet (a mixture of spins, with ⟨S²⟩ = 1.01 in ωB97M-V) of [V(OMe)4]2 is only 0 kJ/mol higher, which is too little to be sure of its spin.", "ωB97M-V": 110.3, "PBE0-D3(BJ)": 96.6, "r²SCAN-D4": 103.6, "ωB97M(2)": 121.6}, {"member": "V(OEt)4 (Z = OEt, ethoxo)", "note": "The dimer is bridged by 2 OEt. In ωB97M-V the broken-symmetry singlet (a mixture of spins, with ⟨S²⟩ = 1.01 in ωB97M-V) of [V(OEt)4]2 is only 0 kJ/mol higher, which is too little to be sure of its spin.", "ωB97M-V": 122.5, "PBE0-D3(BJ)": 106.6, "r²SCAN-D4": 114.4, "ωB97M(2)": 129.1}, {"member": "V(OiPr)4 (Z = OiPr, isopropoxo)", "note": "The dimer is bridged by 2 OiPr. In ωB97M-V the broken-symmetry singlet (a mixture of spins, with ⟨S²⟩ = 1.01 in ωB97M-V) of [V(OiPr)4]2 is only 0 kJ/mol higher, which is too little to be sure of its spin.", "ωB97M-V": 110.4, "PBE0-D3(BJ)": 88.2, "r²SCAN-D4": 92.9, "ωB97M(2)": 109.8}, {"member": "V(SH)4 (Z = SH, sulfanyl)", "note": "The dimer is bridged by 3 SH. In ωB97M-V the broken-symmetry singlet (a mixture of spins, with ⟨S²⟩ = 1.08 in ωB97M-V) of [V(SH)4]2 is only 0 kJ/mol higher, which is too little to be sure of its spin. CCSD(T) is unsure for [V(SH)4]2, whose T1 diagnostic is 0.044.", "ωB97M-V": 77.8, "PBE0-D3(BJ)": 96.4, "r²SCAN-D4": 70.1, "ωB97M(2)": 104.4, "CCSD(T)": 98.2}, {"member": "V(SMe)4 (Z = SMe, methanethiolato)", "note": "The dimer is bridged by 3 SMe. In ωB97M-V the broken-symmetry singlet (a mixture of spins, with ⟨S²⟩ = 1.08 in ωB97M-V) of [V(SMe)4]2 is only 1 kJ/mol higher, which is too little to be sure of its spin.", "ωB97M-V": 112.8, "PBE0-D3(BJ)": 126.2, "r²SCAN-D4": 94.7, "ωB97M(2)": 141.4}], "agreement": {"margin": 4.0, "all methods": {"on_each_member's_sign": {"agree": 22, "disagree": 1}, "on_each_pair's_order": {"agree": 200, "disagree": 19, "too_close_to_tell": 34}}, "PBE0-D3(BJ) against ωB97M-V": {"on_each_member's_sign": {"agree": 22, "disagree": 1}, "on_each_pair's_order": {"agree": 207, "disagree": 12, "too_close_to_tell": 34}, "mean_difference": -1.37, "mean_absolute_difference_as_percent_of_the_mean_size": 16.2, "mean_absolute_difference_in_changes_between_members_as_percent_of_their_mean_size": 27.6}, "r²SCAN-D4 against ωB97M-V": {"on_each_member's_sign": {"agree": 23, "disagree": 0}, "on_each_pair's_order": {"agree": 212, "disagree": 5, "too_close_to_tell": 36}, "mean_difference": -1.83, "mean_absolute_difference_as_percent_of_the_mean_size": 16.1, "mean_absolute_difference_in_changes_between_members_as_percent_of_their_mean_size": 22.7}, "ωB97M(2) against ωB97M-V": {"on_each_member's_sign": {"agree": 23, "disagree": 0}, "on_each_pair's_order": {"agree": 220, "disagree": 6, "too_close_to_tell": 27}, "mean_difference": 12.1, "mean_absolute_difference_as_percent_of_the_mean_size": 22.0, "mean_absolute_difference_in_changes_between_members_as_percent_of_their_mean_size": 33.5}, "CCSD(T) against ωB97M-V": {"on_each_member's_sign": {"agree": 4, "disagree": 0}, "on_each_pair's_order": {"agree": 6, "disagree": 0}, "mean_difference": 27.2, "mean_absolute_difference_as_percent_of_the_mean_size": 24.3, "mean_absolute_difference_in_changes_between_members_as_percent_of_their_mean_size": 25.4}}}]}